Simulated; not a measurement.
{"step": "C2H4* → 2 CH2*", "face": "TiSi(210)", "about": "Part of a network of reactions for the thermal atomic layer deposition of TiSi on itself. The slab was cut from the crystal at rev-vdW-DF2's lattice (a = 6.520, b = 3.632, c = 4.994 Å), and is 8.2 Å thick, with its lowest 56% of atoms held and Si outermost. In rev-vdW-DF2 it had the lowest surface energy of 38 endings of 9 low-index faces that aren't polar, each in its smallest cell, at chemical potentials midway between those of the film's equilibria with its two neighbouring solids. In rev-vdW-DF2's tests of this slab with Cl, CO and an adatom, a finer k-mesh than the energies' moved an energy of adsorption by up to 0.005 eV (0.3%), a wider cell (where the site was the same) by 0.006 eV (0.4%), and more held layers by 0.03 eV (1.6%), where the percentages are of those energies' mean size.", "method": "Plane-wave PAW DFT in our DFT code. rev-vdW-DF2 made the structures and vibrations, from starts that learned potentials proposed, and r²SCAN+rVV10, optB88-vdW and RPBE are single points on those structures. optB88-vdW is close kin to rev-vdW-DF2, so their agreement shows little, and RPBE has no dispersion, so it binds large fragments too weakly. A star marks what is adsorbed. Each fragment is alone in its cell on a clean face, where a film that grows is crowded and rough. Energies are electronic, with no zero-point energy unless they say so. The slab is Ti32Si32, with its lowest 36 atoms held, in a cell of 0.97 nm² by 25 Å, with a dipole correction. Its k-mesh is 2×2 shifted for structures and 3×3 shifted for energies, which are extrapolated from a Gaussian smearing of 0.2 eV. Each energy had a search for lower electronic states. rev-vdW-DF2's also tested for a magnet, and the other methods have spin only where it found one. Wavenumbers are with the slab held still, so by the reduced mass the stretch of a bond to one of its atoms is too low, by up to about half where that atom is much the lighter. Reactants and products are each at their lowest found, and apart, from runs that aren't among those timed here. Free molecules and solids were relaxed in rev-vdW-DF2 too, in cells and meshes of their own, and each method has one cutoff for them and the slab. Atoms count as bonded within 1.22 times the sum of their covalent radii plus 0.1 Å, and hollows of different stacking aren't told apart.", "search": "The learned potential PET-MAD began 18 scans and 40 guesses with the bonds half made, and refined the lowest, which it also tried at 24 other places. Another learned potential climbed from 32 copies of the lowest tops. DFT tried 4 of the lowest paths, and a lower one may exist. Moves between sites and conformers are taken to be faster than the step. One calculator jumped between all these structures, which is the likely cause of any warning on its trajectory's energy.", "known_errors": ["Against 15 barriers of small molecules on Ru, Rh, Ir and NiAl, derived from measurements (three are those of functionals that match molecular beams, one of them RPBE), the mean absolute error was 0.41 eV (46% of the mean size) in rev-vdW-DF2, 0.50 (55%) in r²SCAN+rVV10, 0.35 (39%) in optB88-vdW and 0.16 (18%) in RPBE. On average rev-vdW-DF2 put the 7 from the gas 0.56 eV (77%) too low, the 5 splittings on the surface 0.29 eV (31%) too low and the 3 recombinations 0.28 eV (22%) too high. In rev-vdW-DF2, 29 differences between them of over 0.2 eV (0.87 on average) were 58% off, and 86% had the right sign. So rev-vdW-DF2 missed our pass mark (0.2 eV and 25%, with differences under 50% off and 85% right in sign). RPBE met it. Trends between faces are barely tested. No measured case had a halogen, a precursor or a large ligand, or was on Mo or a silicide.", "A random 162 steps were searched again on PET-MAD alone, about three times as hard and from another seed. In rev-vdW-DF2 its top was over 0.1 eV lower (about 14% of a typical barrier) in 24, and that much higher in 11. Only 10 of the lower ones were converged saddles that lead to the products, and those were at most 0.5 eV lower.", "As a test of the program alone, VASP made r²SCAN+rVV10 single points on the same structures for 1099 steps of smaller fragments without spin. Its barriers differed from our DFT code's by a mean 0.004 eV (0.6% of their mean size), and by at most 0.03."], "outcome": "The top is a saddle that was converged on DFT's forces, with a negative curvature along its mode. DFT relaxations from its two sides gave the structures before and after it. Those could stop at 0.05 eV/Å, so either may be a shelf and no true minimum.", "top_above_the_reactants_eV": {"rev-vdW-DF2": 1.08, "r²SCAN+rVV10": 1.2, "optB88-vdW": 1.14, "RPBE": 1.23, "range": "0.15 eV, 13% of their mean size (0.12 eV without RPBE)"}, "top_above_the_free_molecule_eV": {"rev-vdW-DF2": 0.31, "r²SCAN+rVV10": 0.35, "optB88-vdW": 0.42, "RPBE": 1.23, "range": "0.92 eV, 159% of their mean size (0.11 eV without RPBE)", "signs": "agree"}, "reaction_energy_eV": {"rev-vdW-DF2": -0.31, "r²SCAN+rVV10": -0.36, "optB88-vdW": -0.3, "RPBE": -0.13, "range": "0.23 eV, 84% of their mean size (0.06 eV without RPBE)", "signs": "agree"}, "rates": {"about": "By transition-state theory, at kT/h over the highest in free energy of the top and the two sides, with no tunnelling, diffusion or count of equivalent paths. Where two fragments meet, a constant is per site, and is to be multiplied by both coverages. The adsorbate's atoms vibrate harmonically on a rigid slab, with imaginary modes and those under 50 cm⁻¹ raised to that, which understates the entropy of what is loosely bound.", "°C": [200, 300, 400], "forward": {"rev-vdW-DF2_zero_point_change_to_the_top_eV": -0.08, "rev-vdW-DF2_prefactor_over_the_top_at_300_°C_per_s": "4.2e+12", "log10_rate_constant_per_s": {"rev-vdW-DF2": [1.9, 3.8, 5.2], "r²SCAN+rVV10": [0.7, 2.8, 4.3], "optB88-vdW": [1.3, 3.3, 4.7], "RPBE": [0.3, 2.5, 4.1], "range": [1.6, 1.3, 1.1], "range_without_RPBE": [1.2, 1.0, 0.9]}}, "backward": {"rev-vdW-DF2_zero_point_change_to_the_top_eV": 0.03, "rev-vdW-DF2_prefactor_over_the_top_at_300_°C_per_s": "6.6e+12", "log10_rate_constant_per_s": {"rev-vdW-DF2": [-2.4, 0.3, 2.1], "r²SCAN+rVV10": [-4.1, -1.2, 0.9], "optB88-vdW": [-2.8, -0.1, 1.8], "RPBE": [-2.0, 0.6, 2.4], "range": [2.1, 1.8, 1.5], "range_without_RPBE": [1.7, 1.5, 1.2]}}, "from_the_gas": {"about": "Of an ideal gas that is trapped at every collision, and then either leaves or takes this step, on 15 sites a nm².", "collisions_per_site_and_s_at_10_Pa": [15000.0, 14000.0, 13000.0], "log10_chance_per_collision": {"rev-vdW-DF2": [-6.7, -6.2, -5.8], "r²SCAN+rVV10": [-7.1, -6.5, -6.1], "optB88-vdW": [-7.9, -7.2, -6.6], "RPBE": [-16.5, -14.3, -12.6], "range": [9.8, 8.1, 6.8], "range_without_RPBE": [1.2, 1.0, 0.8]}}}, "in_rev-vdW-DF2": {"apart": {"C2H4*": "C to 1 Si and 2 Ti; H to 1 Ti; C to 1 Ti", "CH2*": "C to 1 Si and 2 Ti"}, "along_the_path": {"before": {"eV_against_the_top_on_the_structures_mesh": -0.89, "parting_C1–C4_Å": 1.48, "bonded": "C to 2 Ti (×2)"}, "top": {"eV_against_the_top_on_the_structures_mesh": 0.0, "parting_C1–C4_Å": 2.06, "bonded": "C to 1 Si and 2 Ti (×2); H to 1 Ti"}, "after": {"eV_against_the_top_on_the_structures_mesh": -0.74, "parting_C1–C4_Å": 3.12, "bonded": "C to 1 Si and 2 Ti (×2); H to 1 Ti (×2)"}}, "at_the_top": {"bonds_to_the_slab_Å": {"C1–Si(s)": [2.07], "C1–Ti(s)": [2.25, 2.42], "H3–Ti(s)": [2.13], "C4–Ti(s)": [2.18, 2.43], "C4–Si(s)": [2.26]}, "own_bonds_Å": {"C1–H2": 1.1, "C1–H3": 1.13, "C4–H5": 1.1, "C4–H6": 1.12}, "bader_charge_e": -1.36, "bader_charges_e": {"C1": -0.77, "H2": 0.05, "H3": -0.03, "C4": -0.64, "H5": 0.04, "H6": -0.02}, "work_function_eV": {"clean": 4.59, "with_it": 4.12}, "d_band_centre_of_the_bonded_atoms_when_clean_eV": 1.03, "largest_move_of_a_slab_atom_Å": 0.25, "wavenumbers_cm-1": "476i 188 221 313 438 481 569 635 787 804 937 965 1340 1363 2608 2740 2986 3010", "structure_Å": "C1 0.00 0.00 1.11; H2 0.47 0.32 2.05; H3 -1.05 -0.32 1.39; C4 0.99 -1.81 1.08; H5 1.67 -1.56 1.91; H6 0.21 -2.48 1.53; Ti(s) 0.96 -0.71 -0.80; Ti(s) -1.83 0.63 -0.34; Si(s) 0.44 1.69 0.01; Ti(s) 0.38 -3.66 -0.36; Si(s) 2.72 -2.78 0.00"}}, "notes": ["No barrier was sought between the gas and its adsorbed state."], "run_times": ["a search for a fragment's poses with the learned potential PET-MAD (70 atoms): 132 s on 16 vCPUs (AMD EPYC).", "a search for a step's saddles with the learned potential PET-MAD (70 atoms): 688 s on 16 vCPUs (AMD EPYC).", "rev-vdW-DF2 search for a saddle and its ends in our DFT code, with the learned potential PET-MAD choosing the steps, 2 runs (70 atoms): 203 to 1,508 s each on 16 vCPUs (AMD EPYC, Intel Xeon).", "rev-vdW-DF2 relaxation of a slab in our DFT code (64 atoms): 52 s on 16 vCPUs (Intel Xeon).", "rev-vdW-DF2 single point on a slab in our DFT code, with a search for lower electronic states, 3 runs (64 to 70 atoms): 60 to 913 s each on 16 vCPUs (AMD EPYC, Intel Xeon).", "r²SCAN+rVV10 single point on a slab in our DFT code, with a search for lower electronic states, 2 runs (64 to 70 atoms): 202 to 346 s each on 16 vCPUs (Intel Xeon).", "optB88-vdW single point on a slab in our DFT code, with a search for lower electronic states, 2 runs (64 to 70 atoms): 72 to 77 s each on 16 vCPUs (Intel Xeon).", "RPBE single point on a slab in our DFT code, with a search for lower electronic states, 2 runs (64 to 70 atoms): 32 to 123 s each on 16 vCPUs (Intel Xeon).", "searches for saddles and their ends with a learned potential, and not DFT (70 atoms): 15 s on one shared H100.", "rev-vdW-DF2 force constants of an adsorbate by finite differences in our DFT code (70 atoms): 412 s on 16 vCPUs (AMD EPYC)."]}